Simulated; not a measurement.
{"material": "amorphous SiO₂/largely crystalline HfO₂ with an oxide layer of 75% Ca and 25% La", "family": "dipole layers between amorphous silica and largely crystalline hafnia", "design": {"dopant": "La", "codopant": "Ca", "share": 75}, "added_cations_1e14_per_cm2": {"Ca": 5.44, "La": 1.81}, "method": "Learned potentials made this structure. NEP89 quenched the two films, and PET-MAD relaxed them, and then, with every mass set to 25 u, melted the middle of the stack at 5000 K, held it at 3200 K for 4.5 ps, cooled it to 1400 K in 9 ps and then to 100 K, and relaxed it. r²SCAN at 500 eV (PAW, Γ point, dipole correction) then relaxed it for up to 12 steps, towards 0.12 eV/Å. Atoms tagged 0 stayed where the potentials put them, and those tagged 2 moved as one body. The undoped stacks' and crystalline oxides' values were calculated beforehand in the DFT code, with the same PAW files. A threshold shift is the vacuum step of a blank, which is the same stack with a layer of HfO₂, less this stack's.", "check_against_measurements": "This method missed its check: for six elements, differences between mean shifts were 0.32 V off, where 0.25 was allowed and predicting no change gives 0.44. That supports a large change's direction, and not its size. The other quantities are unchecked. No measured shift was compared for Ca.", "limits": "There is no silicon channel, gate metal or fixed charge, and the layer was put at the interface by hand. The potentials have no explicit long-range electrostatics. PET-MAD's energies favour large dipoles more than r²SCAN's do, so it probably exaggerates differences between layers. The slab's free faces can set its gap. The melt's height is fixed by an assumed volume for each oxide, which the added thickness mostly repeats.", "note": "This is one small glass. Its step scatters from glass to glass by 0.6 to 1.2 V, depending on the layer, so only the mean of many is a prediction. A state's shares are as the DFT code divides it among the atoms, and another division would give other shares.", "zero_of_the_shifts": "The blank only adds HfO₂ to HfO₂, which should shift nothing, yet its vacuum step lies 0.26 ± 0.05 V from that of the stack with no layer, for an unknown cause. So the zero of these shifts is unsure by about that much, and those from the blank were mostly more negative than the measured ones.", "threshold_shift_of_all_cells_V": {"mean": -0.811, "standard_error": 0.077, "cells": 128, "mean_from_the_stack_with_no_layer": -0.547}, "r2SCAN": {"vacuum_step_hafnia_less_silica_eV": 0.264, "slab_gap_eV": 3.945, "highest_filled_state_shares": {"O": 0.95, "Si": 0.0, "Hf": 0.05, "Ca": 0.0, "La": 0.0}, "lowest_empty_state_shares": {"O": 0.67, "Si": 0.27, "Hf": 0.01, "Ca": 0.03, "La": 0.01}, "threshold_shift_V": -2.054, "largest_force_left_eV_per_angstrom": 0.088, "dopants": {"Ca": {"effective_coordination_number": 4.62, "oxygen_bond_angstrom": 2.323, "share_of_its_oxygens_on_Si": 0.59, "share_of_its_oxygens_on_Hf": 0.63}, "La": {"effective_coordination_number": 5.66, "oxygen_bond_angstrom": 2.472, "share_of_its_oxygens_on_Si": 0.18, "share_of_its_oxygens_on_Hf": 0.91}}, "Si_O_Si_bridges": 42, "oxygens_on_one_Si": 12, "O_O_bonds": 0}, "structure_from_the_learned_potentials": {"cell_angstrom": [10.5, 10.5, 29.0], "elements": "O O Si O Si O Si O O O O Si O Si O O Si O O O O O O Si O O O O Si O O O Si Si Si O O Si O O Si O Si O O Si Si O O Si O Si Si O Si Si O O O O O O O O O O O Si O O Si Si Hf O O Hf O Hf Hf O O O O O O Hf O Hf O O O O O Hf Hf O Hf Hf O O Hf Hf O O Hf Hf Hf O O Hf O Hf O O O O O O Hf Hf O O O Hf O Hf O O O O O O O O O O O O Hf O O O Hf Hf O O O Ca Ca Ca O La O O La Ca O Ca O O Ca", "tags": "11100011000100101010111111001111011110100100110001010000101110011011010122222211221222221121222212211121121121211122221212121121112111112112112111111111111111111", "positions_angstrom": [[6.69, 2.958, 10.477], [3.208, 5.652, 9.983], [0.042, 5.391, 12.319], [10.055, 2.446, 9.106], [4.059, 4.326, 6.156], [10.076, 6.903, 7.948], [2.447, 6.707, 10.931], [8.073, 1.525, 12.632], [9.13, 8.247, 6.07], [6.52, 6.773, 7.911], [8.006, 0.011, 6.002], [2.869, 0.273, 11.422], [5.602, 4.932, 6.091], [1.937, 6.441, 5.848], [1.437, 7.474, 9.879], [5.473, 0.71, 6.739], [4.573, 8.478, 11.18], [7.048, 4.171, 8.143], [9.186, 2.276, 14.827], [9.766, 10.467, 7.855], [8.949, 0.504, 10.448], [5.375, 8.16, 9.81], [4.163, 1.04, 10.611], [3.057, 1.663, 9.561], [6.816, 5.47, 10.631], [9.309, 6.328, 11.769], [3.003, 5.303, 5.31], [2.064, 6.485, 7.474], [9.215, 0.408, 12.153], [3.157, 9.283, 10.918], [3.156, 3.224, 9.823], [6.903, 7.057, 12.559], [3.913, 1.186, 6.583], [7.775, 6.641, 11.298], [7.347, 4.189, 9.74], [2.591, 0.505, 12.967], [1.466, 6.195, 12.095], [9.46, 9.825, 6.364], [8.93, 4.61, 9.679], [7.665, 1.368, 8.196], [1.809, 9.397, 6.106], [7.943, 7.741, 10.065], [6.841, 5.403, 7.088], [6.835, 9.361, 8.115], [8.832, 9.485, 12.765], [10.33, 3.863, 9.816], [6.793, 7.977, 8.97], [0.389, 10.054, 5.581], [3.007, 0.001, 5.873], [5.511, 1.236, 14.418], [3.948, 2.685, 5.864], [2.684, 4.526, 8.983], [1.074, 7.456, 8.309], [0.328, 6.162, 5.544], [9.141, 1.09, 8.871], [9.542, 6.713, 6.422], [6.11, 10.265, 14.821], [3.537, 4.511, 7.637], [5.326, 1.727, 12.912], [7.406, 4.039, 13.413], [1.06, 4.485, 8.946], [3.166, 1.264, 8.028], [1.465, 8.93, 7.669], [0.175, 4.02, 11.415], [3.786, 7.17, 11.77], [2.218, 7.992, 5.344], [0.145, 0.952, 12.682], [7.918, 2.591, 13.907], [8.254, 5.712, 6.308], [1.808, 0.971, 10.36], [6.946, 0.243, 7.245], [1.27, 1.002, 13.892], [9.928, 8.777, 23.252], [2.924, 2.28, 21.683], [8.173, 4.684, 23.679], [8.176, 0.87, 22.164], [9.922, 2.282, 21.68], [4.675, 0.87, 22.167], [2.767, 2.189, 19.461], [8.208, 0.881, 20.103], [2.924, 7.528, 21.667], [1.176, 9.922, 23.684], [4.629, 1.333, 19.898], [8.179, 9.926, 23.685], [9.926, 5.0, 21.864], [6.426, 8.779, 23.256], [6.424, 10.255, 21.875], [1.177, 6.116, 22.147], [4.658, 6.485, 20.034], [6.523, 0.998, 17.786], [4.672, 9.925, 23.69], [8.24, 8.547, 19.078], [9.931, 7.528, 21.664], [2.926, 3.533, 23.265], [6.425, 3.536, 23.26], [8.174, 2.24, 23.636], [0.99, 9.502, 16.907], [9.924, 3.534, 23.262], [9.927, 10.254, 21.868], [0.778, 3.2, 18.989], [6.457, 7.739, 19.521], [4.723, 5.147, 18.479], [4.677, 2.238, 23.64], [8.105, 6.176, 20.061], [3.19, 3.168, 15.659], [1.176, 0.869, 22.162], [9.973, 1.596, 19.314], [3.0, 6.495, 17.916], [1.176, 7.48, 23.623], [8.045, 4.88, 18.38], [1.176, 4.678, 23.68], [1.395, 5.02, 18.484], [10.096, 0.463, 17.656], [4.841, 8.866, 19.129], [6.426, 5.001, 21.859], [8.178, 7.486, 23.618], [6.421, 2.281, 21.68], [2.928, 4.998, 21.866], [2.971, 7.978, 19.248], [8.176, 6.119, 22.145], [5.48, 9.336, 12.174], [4.677, 4.682, 23.681], [8.549, 2.972, 18.722], [2.925, 8.777, 23.255], [1.275, 0.9, 20.041], [6.314, 8.452, 13.957], [1.171, 2.235, 23.637], [1.76, 4.578, 16.482], [0.787, 7.836, 15.858], [4.893, 7.357, 14.779], [6.428, 7.531, 21.666], [6.197, 3.907, 19.01], [3.019, 1.979, 17.532], [4.556, 4.588, 16.585], [10.418, 5.421, 13.902], [3.152, 4.164, 19.278], [4.679, 7.485, 23.618], [9.959, 5.807, 18.262], [6.602, 1.958, 19.441], [2.926, 10.253, 21.871], [1.282, 6.356, 20.037], [2.84, 9.229, 17.492], [4.676, 6.117, 22.145], [9.845, 7.455, 19.546], [0.848, 8.584, 18.848], [8.19, 4.692, 16.443], [7.696, 7.621, 15.073], [8.155, 0.819, 16.366], [4.524, 0.19, 17.381], [9.676, 7.759, 14.142], [6.418, 6.352, 17.986], [6.469, 5.441, 15.228], [0.999, 10.435, 15.068], [3.852, 4.398, 14.173], [2.806, 6.491, 15.347], [6.4, 0.858, 11.144], [6.731, 2.179, 15.01], [5.302, 3.894, 12.232], [1.585, 2.452, 14.553], [4.231, 1.452, 15.353], [10.256, 3.99, 15.559]]}, "structure_after_r2SCAN": {"cell_angstrom": [10.5, 10.5, 29.0], "elements": "O O Si O Si O Si O O O O Si O Si O O Si O O O O O O Si O O O O Si O O O Si Si Si O O Si O O Si O Si O O Si Si O O Si O Si Si O Si Si O O O O O O O O O O O Si O O Si Si Hf O O Hf O Hf Hf O O O O O O Hf O Hf O O O O O Hf Hf O Hf Hf O O Hf Hf O O Hf Hf Hf O O Hf O Hf O O O O O O Hf Hf O O O Hf O Hf O O O O O O O O O O O O Hf O O O Hf Hf O O O Ca Ca Ca O La O O La Ca O Ca O O Ca", "tags": "11100011000100101010111111001111011110100100110001010000101110011011010122222211221222221121222212211121121121211122221212121121112111112112112111111111111111111", "positions_angstrom": [[6.718, 2.999, 10.429], [3.259, 5.657, 9.97], [0.087, 5.459, 12.26], [10.055, 2.446, 9.106], [4.059, 4.326, 6.156], [10.076, 6.903, 7.948], [2.524, 6.727, 10.926], [8.182, 1.651, 12.472], [9.13, 8.247, 6.07], [6.52, 6.773, 7.911], [8.006, 0.011, 6.002], [2.917, 0.212, 11.381], [5.602, 4.932, 6.091], [1.937, 6.441, 5.848], [1.484, 7.466, 9.868], [5.473, 0.71, 6.739], [4.667, 8.451, 11.209], [7.048, 4.171, 8.143], [9.457, 2.431, 14.541], [9.766, 10.467, 7.855], [8.96, 0.458, 10.392], [5.389, 8.104, 9.806], [4.194, 1.003, 10.574], [3.076, 1.653, 9.562], [6.893, 5.536, 10.57], [9.469, 6.401, 11.542], [3.003, 5.303, 5.31], [2.064, 6.485, 7.474], [9.252, 0.471, 12.069], [3.233, 9.218, 10.912], [3.164, 3.212, 9.827], [7.11, 7.083, 12.528], [3.913, 1.186, 6.583], [7.905, 6.678, 11.22], [7.396, 4.225, 9.719], [2.627, 0.403, 12.927], [1.542, 6.229, 12.09], [9.46, 9.825, 6.364], [8.975, 4.618, 9.615], [7.665, 1.368, 8.196], [1.809, 9.397, 6.106], [7.994, 7.807, 10.011], [6.841, 5.403, 7.088], [6.835, 9.361, 8.115], [8.783, 9.589, 12.737], [10.361, 3.866, 9.806], [6.793, 7.977, 8.97], [0.389, 10.054, 5.581], [3.007, 0.001, 5.873], [5.825, 1.404, 14.273], [3.948, 2.685, 5.864], [2.709, 4.523, 8.994], [1.074, 7.456, 8.309], [0.328, 6.162, 5.544], [9.141, 1.09, 8.871], [9.542, 6.713, 6.422], [6.567, 10.495, 14.635], [3.537, 4.511, 7.637], [5.483, 1.831, 12.777], [7.686, 4.217, 13.119], [1.09, 4.473, 8.924], [3.166, 1.264, 8.028], [1.465, 8.93, 7.669], [0.224, 4.052, 11.394], [3.878, 7.138, 11.804], [2.218, 7.992, 5.344], [0.22, 0.966, 12.513], [8.154, 2.793, 13.689], [8.254, 5.712, 6.308], [1.845, 0.908, 10.33], [6.946, 0.243, 7.245], [1.291, 0.988, 13.78], [10.405, 8.863, 22.964], [3.401, 2.365, 21.395], [8.65, 4.769, 23.391], [8.654, 0.955, 21.876], [10.399, 2.368, 21.392], [5.152, 0.955, 21.879], [3.217, 2.319, 19.218], [8.672, 0.971, 19.824], [3.402, 7.613, 21.379], [1.653, 10.007, 23.396], [5.095, 1.431, 19.58], [8.656, 10.012, 23.396], [10.403, 5.086, 21.576], [6.904, 8.864, 22.968], [6.902, 10.34, 21.586], [1.655, 6.201, 21.859], [5.127, 6.56, 19.735], [7.012, 1.101, 17.504], [5.15, 10.011, 23.401], [8.695, 8.612, 18.787], [10.408, 7.614, 21.376], [3.404, 3.619, 22.977], [6.902, 3.622, 22.972], [8.651, 2.326, 23.348], [1.408, 9.579, 16.777], [10.401, 3.62, 22.974], [10.404, 10.34, 21.58], [1.238, 3.329, 18.79], [6.914, 7.816, 19.237], [5.166, 5.249, 18.139], [5.154, 2.324, 23.352], [8.551, 6.261, 19.782], [3.467, 3.223, 15.434], [1.653, 0.954, 21.874], [10.434, 1.723, 19.095], [3.461, 6.607, 17.645], [1.653, 7.565, 23.334], [8.47, 4.965, 18.129], [1.653, 4.763, 23.392], [1.849, 5.12, 18.228], [10.544, 0.602, 17.437], [5.304, 8.945, 18.868], [6.903, 5.087, 21.571], [8.656, 7.571, 23.33], [6.898, 2.366, 21.392], [3.405, 5.084, 21.578], [3.442, 8.052, 19.017], [8.654, 6.204, 21.857], [5.611, 9.363, 12.106], [5.154, 4.768, 23.392], [9.009, 3.088, 18.497], [3.403, 8.862, 22.966], [1.748, 0.994, 19.765], [6.813, 8.688, 13.802], [1.649, 2.32, 23.349], [2.136, 4.653, 16.239], [1.337, 7.907, 15.7], [5.39, 7.576, 14.665], [6.905, 7.617, 21.378], [6.626, 3.992, 18.681], [3.382, 2.104, 17.29], [4.932, 4.729, 16.224], [10.379, 5.545, 13.822], [3.625, 4.278, 18.988], [5.156, 7.57, 23.33], [10.406, 5.88, 17.995], [7.08, 2.063, 19.154], [3.403, 10.338, 21.583], [1.758, 6.47, 19.757], [3.264, 9.396, 17.31], [5.153, 6.203, 21.857], [10.279, 7.512, 19.274], [1.265, 8.679, 18.616], [8.605, 4.759, 16.209], [8.173, 7.864, 14.953], [8.624, 0.872, 16.066], [4.971, 0.313, 17.238], [10.19, 8.036, 14.129], [6.869, 6.441, 17.682], [7.011, 5.696, 14.984], [0.802, 10.373, 14.841], [3.945, 4.453, 13.889], [3.328, 6.576, 15.11], [6.452, 0.902, 11.049], [6.971, 2.459, 14.805], [5.386, 4.004, 12.142], [1.783, 2.374, 14.472], [4.536, 1.502, 15.198], [10.607, 4.048, 15.415]]}, "run_times": ["melt and quench of 2 cells with the learned potential PET-MAD, 64 runs (161 atoms): 1,942 to 5,912 s each on 4 vCPUs (AMD EPYC, Intel Xeon).", "r²SCAN relaxation, 128 runs (161 atoms): 113 to 760 s each on 16 vCPUs (AMD EPYC, Intel Xeon).", "HSE06 single point, 4 runs (161 atoms): 579 to 783 s each on 16 vCPUs (AMD EPYC, Intel Xeon)."]}